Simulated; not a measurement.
{"formula": "MnSnCl4", "space_group": "Pmn2_1", "property": "band gap", "method": {"name": "HSE06, without phonons or spin–orbit coupling, but for the values that name the coupling", "program": "dft"}, "notes": ["Whether the gap is direct is judged in the zone of the magnetic cell, which is twice as large as the crystal's primitive cell and folds its bands.", "Excitations within a partly filled d shell can absorb light far below this gap.", "That is with the moments along c, and is only an estimate, since a magnet's band edges may be other states in the two methods.", "The remaining notes are on the crystal's structure and ground state.", "r²SCAN+U+rVV10 can choose the wrong magnetic order, or give one to a crystal that really has none."], "caution": "The crystal's structure or ground state is in some doubt; see the notes after the results.", "values": {"band_gap_eV": 4.14, "gap_type": "indirect", "least_direct_gap_eV": 4.26, "band_gap_with_spin_orbit_eV": 4.08, "sizes_of_the_largest_moments_within_atomic_spheres_μB": {"Mn": 4.38}}, "structure": {"cell": {"a": 8.739, "b": 7.239, "c": 4.976}, "sites": [["Mn", "2a", 0, 0.0685, 0], ["Sn", "2a", 0, 0.4854, 0.3723], ["Cl", "2a", 0, 0.0684, 0.5059], ["Cl", "2a", 0, 0.7374, -0.0065], ["Cl", "4b", 0.1943, 0.3158, 0.0275]], "relaxed_in": "r²SCAN+U+rVV10 (U = 1.7 eV on Mn)", "starting_structure": "a calculated one from the Alexandria database"}, "ground_state": {"method": "r²SCAN+U+rVV10", "program": "dft", "energy_above_hull_meV_per_atom": 78, "band_gap_eV": 3.53, "band_gap_with_spin_orbit_eV": 3.47, "magnetic_order": "antiferromagnetic"}, "notes_on_the_results": {"notes": ["The gap with spin–orbit coupling is HSE06's, less the 0.06 eV that the coupling takes from the gap in r²SCAN+U+rVV10 on this structure.", "The remaining notes are on the crystal's structure and ground state.", "The crystal's relaxation moved far from the starting structure."], "on_the_method": {"known_error": "We have no test on such salts of divalent manganese, and in our tests on ten ionic halides without moments, to which it gave 4 to 6 eV, HSE06 was 1.1 to 2.6 eV narrower than the measured band gap."}}, "run_times": {"this_property": ["HSE06 single point with band energies (24 atoms, 3×3×3 k-mesh, bands at 8 k-points, spin-polarised): 54 s on 32 vCPUs (Intel Xeon)."]}}